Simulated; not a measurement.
{"formula": "FeCoP", "space_group": "P4/nmm", "property": "Bader charges", "method": {"name": "r²SCAN, with Bader's analysis of the density", "program": "our DFT code", "known_error": "In our tests on over 100 crystals, our DFT code's and VASP's mean charges of an element differed by 0.01 e in the median, and by about 0.3 e at most, in perchlorates, where our DFT code's match a calculation with all the electrons."}, "notes": ["A Bader charge is not an oxidation state: in a salt it's usually smaller, and in an alloy it also counts how the atoms share the space.", "Our own script averages the atoms' charges, and gives any maximum of the density on a bond between two like atoms of a non-metal or metalloid to those atoms.", "Electrons between the atoms, as in an electride, count as an atom's unless the density has a maximum there.", "The remaining notes are on the crystal's structure and ground state.", "r²SCAN puts the magnetic metals Cr, Fe and Co too low in energy beside many of their compounds, so one that has been made can seem unstable, most of all where that element is among its competing phases.", "r²SCAN can give a metal moments that are too large, or that the real one lacks, and can choose the wrong order."], "caution": "The crystal's structure or ground state is in some doubt; see the notes after the results.", "values": {"mean_charges_e": {"Fe": 0.63, "Co": 0.05, "P": -0.69}, "mean_basin_volumes_Å3": {"Fe": 10.4, "Co": 9.4, "P": 13.8}}, "structure": {"origin_choice": 2, "cell": {"a": 3.475, "c": 5.567}, "sites": [["Fe", "2c", 0.25, 0.25, 0.3596], ["Co", "2a", 0.75, 0.25, 0], ["P", "2c", 0.25, 0.25, 0.7558]], "relaxed_in": "r²SCAN", "starting_structure": "a calculated one from the Alexandria database"}, "ground_state": {"method": "r²SCAN", "program": "our DFT code", "energy_above_hull_meV_per_atom": 48, "magnetic_order": "antiferromagnetic"}, "notes_on_the_results": {"notes": ["The remaining notes are on the crystal's structure and ground state.", "The crystal lies 48 meV per atom above another structure of this formula, one from the Materials Project in space group Pnma."]}, "run_times": {"this_property": ["Our DFT code, r²SCAN single point with Bader charges (12 atoms, 600 k-points, spin-polarised): 35 s on 16 vCPUs (Intel Xeon)."]}}